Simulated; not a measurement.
{"formula": "Au8AlSn2", "space_group": "C2/m", "property": "Bader charges", "method": {"name": "r²SCAN, with Bader's analysis of the density", "program": "our DFT code", "known_error": "In our tests on over 100 crystals, our DFT code's and VASP's mean charges of an element differed by 0.01 e in the median, and by about 0.3 e at most, in perchlorates, where our DFT code's match a calculation with all the electrons."}, "notes": ["Sites are numbered by element in the order of the structure's list, and are given only where an element's atoms differ by 0.05 e or more.", "A Bader charge is not an oxidation state: in a salt it's usually smaller, and in an alloy it also counts how the atoms share the space.", "Our own script averages the atoms' charges, and gives any maximum of the density on a bond between two like atoms of a non-metal or metalloid to those atoms.", "Electrons between the atoms, as in an electride, count as an atom's unless the density has a maximum there.", "The values leave out spin–orbit coupling."], "structure": {"cell": {"a": 14.149, "b": 4.23, "c": 7.366, "beta": 100.13}, "sites": [["Au", "4i", 0.1249, 0, 0.7839], ["Au", "4i", 0.1515, 0, 0.2882], ["Au", "4i", 0.3156, 0, 0.9551], ["Au", "4i", 0.4899, 0, 0.7824], ["Al", "2a", 0, 0, 0], ["Sn", "4i", 0.3461, 0, 0.4503]], "relaxed_in": "r²SCAN", "starting_structure": "a calculated one from the Alexandria database"}, "values": {"mean_charges_e": {"Au": -0.45, "Al": 2.0, "Sn": 0.81}, "charges_of_unlike_sites_e": {"Au1": -0.55, "Au2": -0.57, "Au3": -0.06, "Au4": -0.62}, "mean_basin_volumes_Å3": {"Au": 21.4, "Al": 6.1, "Sn": 19.8}}, "ground_state": {"method": "r²SCAN", "program": "our DFT code", "energy_above_hull_meV_per_atom": 63, "magnetic_order": "none"}, "run_times": {"this_property": ["Our DFT code, r²SCAN single point with Bader charges (11 atoms, 432 k-points): 27 s on 16 vCPUs (Intel Xeon)."]}}